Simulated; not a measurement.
{"formula": "CsRb3Hg2Sn2", "space_group": "Pm", "property": "orbital make-up of the electronic states", "method": {"name": "r²SCAN, with Löwdin's projections of the states", "program": "our DFT code", "known_error": "In our tests on 61 crystals, our DFT code and VASP agreed within 0.05 eV on a centre and 1 point on a share nine times in ten, but another choice of orbitals often changes a share by 10 to 60% of itself, and typically moves a centre by 0.1 eV, or by 0.3 for an early metal's d and 0.7 for a metal's p."}, "notes": ["Our DFT code projects the states on free atoms' orbitals, made orthogonal by Löwdin's method, and our own script averages over energy, so counts and shares are approximate.", "A shell's centre is the mean energy of the middle 80% of its filled states, over all its element's atoms, and its marks are the means around their 10% and 90% points. Its count includes its share of the bonds, so a formally empty shell has one too.", "Energies are from the valence-band top, and states are counted down to −17 eV. A shell may have gaps between its marks, so its centre is a mean and needn't be a level. Weight in a distant band can pull a mark far out, and the centre too.", "The shares of the highest filled and the lowest empty state are means over any states that are degenerate with them. Those within 0.3 eV can differ, since a flatter band nearby can outweigh that state.", "The empty d shell of Cs isn't projected on, so the other atoms' shares take in part of that weight.", "These states are calculated without spin–orbit coupling, which would split Cs 5p, Hg 5d, Rb 4p and Sn 5p."], "caution": "Some of these results are doubtful; see the notes after them.", "structure": {"cell": {"a": 7.036, "b": 7.041, "c": 7.306, "beta": 107.72}, "sites": [["Cs", "1a", 0, 0, 0], ["Rb", "1a", 0.3378, 0, 0.6681], ["Rb", "1b", 0.0404, 0.5, 0.3385], ["Rb", "1b", 0.6965, 0.5, 0.6669], ["Hg", "2c", 0.5247, 0.2505, 0.1657], ["Sn", "1a", 0.7596, 0, 0.4322], ["Sn", "1b", 0.2737, 0.5, 0.9103]], "relaxed_in": "r²SCAN", "starting_structure": "a calculated one from the Open Quantum Materials Database"}, "values": {"filled_shells": {"Cs 5p": {"electrons_per_atom": 6.0, "centre_eV": -10.16, "lower_mark_eV": -10.2, "upper_mark_eV": -10.1}, "Rb 4p": {"electrons_per_atom": 6.0, "centre_eV": -12.79, "lower_mark_eV": -13.0, "upper_mark_eV": -12.6}, "Hg 5d": {"electrons_per_atom": 9.9, "centre_eV": -7.33, "lower_mark_eV": -7.9, "upper_mark_eV": -6.9}, "Sn 5s": {"electrons_per_atom": 1.7, "centre_eV": -6.39, "lower_mark_eV": -8.7, "upper_mark_eV": -3.5}, "Sn 5p": {"electrons_per_atom": 3.8, "centre_eV": -1.11, "lower_mark_eV": -4.3, "upper_mark_eV": -0.2}}, "shares_within_0.3_eV_of_the_valence_band_top_percent": {"Sn 5p": 77, "Hg 5d": 1, "the rest": 21}, "shares_within_0.3_eV_of_the_conduction_band_bottom_percent": {"Sn 5p": 18, "Sn 5s": 1, "the rest": 81}, "shares_of_the_highest_filled_state_percent": {"Sn 5p": 83, "Hg 5d": 2, "the rest": 15}, "shares_of_the_lowest_empty_state_percent": {"Sn 5p": 20, "Sn 5s": 1, "the rest": 79}}, "ground_state": {"method": "r²SCAN", "program": "our DFT code", "energy_above_hull_meV_per_atom": 2, "magnetic_order": "none"}, "notes_on_the_results": {"notes": ["The highest energy at which Cs 5p holds most of the states is −10.10 eV, and the next band begins 1.15 eV above that. The highest energy at which Rb 4p holds most of the states is −12.60 eV, and the next band begins 2.35 eV above that.", "The rest of the states lies in shells that aren't named, such as most elements' outer s, or in no orbital, as between the atoms. At the conduction-band bottom it is so large that the named shells are a poor description. Most metals' empty p shells aren't projected on, so their neighbours' counts and shares take in part of that weight.", "The remaining notes are on the crystal's structure and ground state.", "In r²SCAN, a gap as narrow as this crystal's is often half the real one, or less."]}, "run_times": {"this_property": ["Our DFT code, r²SCAN single point with density of states (8 atoms, 100 k-points, 576-point k-mesh for the density of states): 77 s on 16 vCPUs (Intel Xeon)."]}}